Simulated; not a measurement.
{"material": "amorphous SiO₂/largely crystalline HfO₂ with an oxide layer of 75% Tb and 25% Ca", "family": "dipole layers between amorphous silica and largely crystalline hafnia", "design": {"dopant": "Tb", "codopant": "Ca", "share": 25}, "added_cations_1e14_per_cm2": {"Ca": 1.81, "Tb": 5.44}, "method": "Learned potentials made this structure. NEP89 quenched the two films, and PET-MAD relaxed them, and then, with every mass set to 25 u, melted the middle of the stack at 5000 K, held it at 3200 K for 4.5 ps, cooled it to 1400 K in 9 ps and then to 100 K, and relaxed it. r²SCAN in our DFT code at 500 eV (PAW, Γ point, dipole correction) then relaxed it for up to 12 steps, towards 0.12 eV/Å. Atoms tagged 0 stayed where the potentials put them, and those tagged 2 moved as one body. The undoped stacks' and crystalline oxides' values were calculated beforehand in our DFT code, with the same PAW files. A threshold shift is the vacuum step of a blank, which is the same stack with a layer of HfO₂, less this stack's. The learned potential is poor for open 4f shells, so it melted Y in place of Tb, and only the DFT relaxation tells the two apart. There Tb is trivalent, with its 4f electrons held in the core, so their levels are left out of the gap.", "check_against_measurements": "This method missed its check: for six elements, differences between mean shifts were 0.32 V off, where 0.25 was allowed and predicting no change gives 0.44. That supports a large change's direction, and not its size. The other quantities are unchecked. No measured shift was compared for Ca. No measured shift was compared for Tb.", "limits": "There is no silicon channel, gate metal or fixed charge, and the layer was put at the interface by hand. The potentials have no explicit long-range electrostatics. PET-MAD's energies favour large dipoles more than r²SCAN's do, so it probably exaggerates differences between layers. The slab's free faces can set its gap. The melt's height is fixed by an assumed volume for each oxide, which the added thickness mostly repeats.", "note": "This is one small glass. Its step scatters from glass to glass by 0.6 to 1.2 V, depending on the layer, so only the mean of many is a prediction. A state's shares are as our DFT code divides it among the atoms, and another division would give other shares.", "caution": "Some of these results are doubtful; see the notes after them.", "zero_of_the_shifts": "The blank only adds HfO₂ to HfO₂, which should shift nothing, yet its vacuum step lies 0.26 ± 0.05 V from that of the stack with no layer, for an unknown cause. So the zero of these shifts is unsure by about that much, and those from the blank were mostly more negative than the measured ones.", "threshold_shift_of_all_cells_V": {"mean": -0.544, "standard_error": 0.074, "cells": 127, "mean_from_the_stack_with_no_layer": -0.282}, "r2SCAN": {"vacuum_step_hafnia_less_silica_eV": -1.111, "slab_gap_eV": 4.116, "highest_filled_state_shares": {"O": 0.95, "Si": 0.01, "Hf": 0.03, "Tb": 0.02, "Ca": 0.01}, "lowest_empty_state_shares": {"O": 0.39, "Si": 0.0, "Hf": 0.6, "Tb": 0.0, "Ca": 0.0}, "threshold_shift_V": -0.285, "largest_force_left_eV_per_angstrom": 0.099, "dopants": {"Ca": {"effective_coordination_number": 5.3, "oxygen_bond_angstrom": 2.385, "share_of_its_oxygens_on_Si": 0.38, "share_of_its_oxygens_on_Hf": 0.85}, "Tb": {"effective_coordination_number": 5.03, "oxygen_bond_angstrom": 2.272, "share_of_its_oxygens_on_Si": 0.41, "share_of_its_oxygens_on_Hf": 0.69}}, "Si_O_Si_bridges": 41, "oxygens_on_one_Si": 14, "O_O_bonds": 0}, "structure_from_the_learned_potentials": {"cell_angstrom": [10.5, 10.5, 29.0], "elements": "O O Si O Si O O O O O Si Si O O O O O O O Si O O Si O O O O O Si O O O O Si O Si O Si O O Si O O O Si O O O Si O Si Si Si Si Si O O O O O O O O O Si Si Si Si O Si O Si O O O Hf O O O O O O O Hf Hf O O O O O Hf Hf O O O O O O Hf Hf O O Hf O Hf O O Hf Hf O Hf Hf O O Hf O Hf O O Hf O O O O O O Hf O Hf O O Hf O O O Hf O Hf Hf O O Hf Hf O Tb Tb O Ca O O O O Tb O Ca Tb O O Tb O O Tb O", "tags": "1110110010000111110001001100101010111010100110110100000000110000011111112122121211122221112122111121111112211221122212222121222211221112112221121111111111111111111", "positions_angstrom": [[2.657, 5.321, 14.19], [10.153, 3.842, 8.973], [2.236, 0.477, 9.381], [2.556, 7.418, 8.628], [8.688, 4.758, 14.634], [2.909, 7.781, 18.988], [2.048, 0.667, 7.801], [3.734, 3.728, 5.868], [1.308, 9.676, 9.766], [0.396, 8.59, 7.584], [4.088, 7.032, 8.278], [5.14, 9.681, 6.749], [4.251, 5.845, 7.191], [5.86, 2.976, 13.075], [6.37, 10.406, 17.885], [7.429, 5.024, 15.65], [0.217, 7.474, 9.95], [0.994, 1.351, 12.653], [7.866, 5.01, 7.479], [4.957, 4.532, 6.552], [5.914, 10.472, 7.951], [8.297, 10.138, 9.515], [1.022, 4.642, 8.442], [4.654, 8.32, 7.488], [5.73, 1.374, 10.837], [6.038, 9.234, 10.134], [7.579, 8.41, 7.78], [7.849, 2.363, 8.218], [2.007, 2.246, 11.798], [9.134, 9.117, 5.707], [8.149, 5.541, 13.308], [1.551, 3.405, 7.53], [7.654, 4.07, 9.838], [1.189, 8.236, 8.932], [4.69, 9.818, 12.172], [0.472, 6.129, 10.791], [3.744, 0.037, 9.703], [7.139, 3.821, 8.298], [5.102, 3.949, 10.714], [9.204, 5.132, 5.336], [2.474, 5.283, 12.602], [6.347, 9.361, 5.674], [3.873, 10.435, 6.076], [1.522, 5.27, 9.822], [4.983, 10.404, 10.723], [7.524, 7.031, 5.592], [6.578, 6.186, 11.435], [1.821, 1.795, 10.213], [2.306, 0.413, 6.218], [3.609, 2.101, 12.086], [7.704, 5.474, 5.93], [7.001, 9.549, 8.774], [0.225, 5.644, 5.723], [2.143, 3.384, 5.988], [7.676, 8.526, 6.154], [5.615, 3.677, 7.769], [6.231, 4.824, 5.524], [2.024, 1.841, 5.484], [4.784, 6.455, 9.626], [9.27, 1.997, 10.69], [0.423, 7.21, 5.267], [0.58, 5.734, 7.317], [1.295, 9.807, 5.552], [1.266, 4.502, 5.159], [0.193, 8.676, 5.992], [5.147, 5.558, 10.931], [8.204, 6.306, 11.898], [8.893, 2.967, 9.499], [9.478, 5.618, 11.126], [5.534, 8.126, 15.56], [8.396, 7.912, 11.98], [5.09, 2.62, 11.671], [9.294, 6.759, 22.006], [9.186, 0.582, 18.004], [7.544, 9.512, 23.78], [5.796, 8.223, 23.4], [4.073, 5.121, 20.061], [2.298, 4.239, 21.817], [0.587, 5.494, 20.194], [4.048, 1.829, 23.839], [10.184, 5.19, 15.023], [7.845, 3.018, 18.998], [0.894, 3.18, 16.309], [9.3, 2.98, 23.405], [0.545, 0.395, 22.306], [5.802, 4.231, 21.82], [0.55, 1.829, 23.833], [5.686, 7.74, 19.015], [0.582, 0.404, 20.156], [1.526, 9.876, 17.905], [9.294, 8.224, 23.399], [5.794, 9.6, 19.61], [4.041, 9.513, 23.774], [7.545, 7.071, 23.827], [4.019, 10.412, 20.1], [7.581, 10.395, 20.225], [0.002, 10.035, 15.488], [9.458, 5.546, 18.068], [7.546, 5.64, 22.3], [4.004, 2.37, 16.909], [0.429, 8.365, 20.009], [2.269, 5.328, 18.02], [4.24, 6.419, 18.379], [7.538, 5.333, 20.202], [9.471, 9.746, 19.652], [4.043, 7.073, 23.826], [4.046, 4.268, 23.772], [2.169, 9.449, 19.738], [6.046, 3.991, 19.652], [0.541, 9.514, 23.771], [4.044, 5.642, 22.3], [1.561, 5.058, 15.898], [5.017, 6.818, 16.46], [7.55, 1.827, 23.841], [4.046, 0.395, 22.312], [0.547, 4.27, 23.768], [8.82, 9.7, 16.446], [5.8, 9.482, 21.822], [2.296, 6.762, 22.002], [5.8, 2.977, 23.407], [2.298, 1.509, 22.018], [8.669, 3.115, 14.244], [5.795, 6.756, 22.01], [0.366, 3.086, 19.367], [2.293, 9.485, 21.816], [9.298, 4.234, 21.817], [2.299, 2.981, 23.402], [5.799, 1.506, 22.025], [7.141, 1.654, 17.585], [2.813, 2.58, 18.582], [9.296, 1.51, 22.021], [7.547, 0.392, 22.313], [5.426, 2.378, 18.507], [5.8, 5.09, 18.101], [7.123, 8.509, 15.909], [2.295, 8.225, 23.396], [1.482, 7.14, 16.292], [2.111, 4.126, 19.653], [0.545, 5.644, 22.295], [7.55, 4.268, 23.775], [9.29, 9.485, 21.82], [9.321, 4.368, 19.609], [7.157, 1.817, 14.178], [0.546, 7.074, 23.822], [2.198, 9.335, 15.943], [9.298, 0.022, 11.279], [1.838, 3.859, 12.098], [7.502, 6.568, 17.567], [8.062, 0.959, 15.794], [2.697, 1.079, 16.209], [3.988, 5.72, 12.085], [7.675, 0.248, 12.999], [0.598, 6.992, 18.354], [5.649, 7.333, 14.113], [0.176, 1.818, 14.649], [5.296, 5.146, 14.934], [5.913, 2.237, 15.889], [4.397, 9.233, 15.61], [0.928, 1.578, 17.862], [3.717, 4.136, 16.109], [9.111, 8.441, 18.042], [6.456, 8.725, 12.624], [1.382, 6.384, 12.102]]}, "structure_after_r2SCAN": {"cell_angstrom": [10.5, 10.5, 29.0], "elements": "O O Si O Si O O O O O Si Si O O O O O O O Si O O Si O O O O O Si O O O O Si O Si O Si O O Si O O O Si O O O Si O Si Si Si Si Si O O O O O O O O O Si Si Si Si O Si O Si O O O Hf O O O O O O O Hf Hf O O O O O Hf Hf O O O O O O Hf Hf O O Hf O Hf O O Hf Hf O Hf Hf O O Hf O Hf O O Hf O O O O O O Hf O Hf O O Hf O O O Hf O Hf Hf O O Hf Hf O Tb Tb O Ca O O O O Tb O Ca Tb O O Tb O O Tb O", "tags": "1110110010000111110001001100101010111010100110110100000000110000011111112122121211122221112122111121111112211221122212222121222211221112112221121111111111111111111", "positions_angstrom": [[2.813, 5.016, 14.11], [10.16, 3.828, 8.963], [2.268, 0.444, 9.371], [2.556, 7.418, 8.628], [8.824, 4.412, 14.478], [3.106, 7.261, 18.887], [2.048, 0.667, 7.801], [3.734, 3.728, 5.868], [1.292, 9.68, 9.759], [0.396, 8.59, 7.584], [4.088, 7.032, 8.278], [5.14, 9.681, 6.749], [4.251, 5.845, 7.191], [5.915, 2.831, 13.112], [6.681, 9.888, 17.754], [7.579, 4.615, 15.524], [0.266, 7.472, 9.996], [1.004, 1.23, 12.569], [7.866, 5.01, 7.479], [4.957, 4.532, 6.552], [5.914, 10.472, 7.951], [8.302, 10.144, 9.482], [1.022, 4.642, 8.442], [4.654, 8.32, 7.488], [5.712, 1.273, 10.868], [6.056, 9.165, 10.111], [7.579, 8.41, 7.78], [7.849, 2.363, 8.218], [2.022, 2.178, 11.776], [9.134, 9.117, 5.707], [8.241, 5.255, 13.202], [1.551, 3.405, 7.53], [7.662, 4.063, 9.835], [1.189, 8.236, 8.932], [4.703, 9.668, 12.167], [0.515, 6.097, 10.798], [3.75, -0.066, 9.711], [7.139, 3.821, 8.298], [5.14, 3.856, 10.748], [9.204, 5.132, 5.336], [2.499, 5.164, 12.551], [6.347, 9.361, 5.674], [3.873, 10.435, 6.076], [1.563, 5.271, 9.802], [4.988, 10.297, 10.739], [7.524, 7.031, 5.592], [6.596, 6.091, 11.414], [1.897, 1.778, 10.183], [2.306, 0.413, 6.218], [3.615, 2.055, 12.15], [7.704, 5.474, 5.93], [7.001, 9.549, 8.774], [0.225, 5.644, 5.723], [2.143, 3.384, 5.988], [7.676, 8.526, 6.154], [5.615, 3.677, 7.769], [6.231, 4.824, 5.524], [2.024, 1.841, 5.484], [4.81, 6.402, 9.595], [9.277, 1.965, 10.665], [0.423, 7.21, 5.267], [0.58, 5.734, 7.317], [1.295, 9.807, 5.552], [1.266, 4.502, 5.159], [0.193, 8.676, 5.992], [5.162, 5.479, 10.892], [8.249, 6.136, 11.858], [8.899, 2.953, 9.49], [9.536, 5.526, 11.047], [5.701, 7.684, 15.47], [8.448, 7.731, 12.0], [5.108, 2.527, 11.707], [9.527, 6.214, 21.891], [9.39, 0.112, 17.892], [7.778, 8.966, 23.665], [6.03, 7.678, 23.285], [4.3, 4.616, 19.948], [2.532, 3.694, 21.701], [0.803, 4.996, 20.079], [4.281, 1.284, 23.724], [10.334, 4.775, 14.884], [8.069, 2.538, 18.861], [1.042, 2.72, 16.192], [9.534, 2.435, 23.289], [0.779, -0.15, 22.191], [6.035, 3.686, 21.704], [0.783, 1.284, 23.718], [5.907, 7.242, 18.912], [0.817, -0.1, 20.031], [1.729, 9.35, 17.79], [9.528, 7.678, 23.284], [6.037, 9.1, 19.486], [4.275, 8.968, 23.659], [7.779, 6.526, 23.712], [4.257, 9.889, 19.97], [7.813, 9.886, 20.117], [0.144, 9.593, 15.378], [9.666, 5.04, 17.946], [7.779, 5.095, 22.185], [4.191, 1.913, 16.798], [0.645, 7.876, 19.913], [2.469, 4.83, 17.896], [4.453, 5.927, 18.273], [7.759, 4.819, 20.084], [9.699, 9.254, 19.527], [4.276, 6.528, 23.711], [4.279, 3.723, 23.657], [2.398, 8.942, 19.623], [6.26, 3.492, 19.534], [0.775, 8.969, 23.656], [4.278, 5.097, 22.185], [1.731, 4.598, 15.801], [5.238, 6.377, 16.381], [7.783, 1.282, 23.726], [4.28, -0.15, 22.197], [0.781, 3.725, 23.652], [8.964, 9.269, 16.335], [6.033, 8.936, 21.706], [2.53, 6.216, 21.887], [6.034, 2.432, 23.292], [2.532, 0.964, 21.903], [8.767, 2.789, 14.039], [6.029, 6.21, 21.895], [0.591, 2.59, 19.265], [2.527, 8.94, 21.701], [9.532, 3.689, 21.702], [2.532, 2.436, 23.287], [6.032, 0.961, 21.91], [7.362, 1.188, 17.478], [3.036, 2.108, 18.478], [9.53, 0.965, 21.905], [7.781, -0.153, 22.198], [5.648, 1.867, 18.405], [5.996, 4.578, 17.978], [7.297, 8.097, 15.718], [2.528, 7.68, 23.28], [1.669, 6.664, 16.182], [2.323, 3.638, 19.54], [0.778, 5.099, 22.179], [7.784, 3.722, 23.66], [9.523, 8.94, 21.705], [9.545, 3.866, 19.492], [7.251, 1.518, 14.111], [0.78, 6.529, 23.707], [2.344, 8.857, 15.791], [9.39, -0.043, 11.222], [1.812, 3.785, 12.002], [7.701, 6.055, 17.445], [8.328, 0.631, 15.643], [2.89, 0.611, 16.149], [3.957, 5.667, 11.975], [7.721, 0.012, 12.89], [0.793, 6.514, 18.246], [5.729, 6.934, 14.003], [0.149, 1.418, 14.605], [5.424, 4.728, 14.75], [6.076, 1.757, 15.807], [4.577, 8.799, 15.552], [1.142, 1.078, 17.743], [3.862, 3.661, 15.952], [9.312, 7.976, 17.897], [6.472, 8.494, 12.596], [1.393, 6.3, 12.146]]}, "notes_on_the_results": {"known_limit": "Where our DFT code holds a lanthanide's 4f shell in the core, it uses pslibrary's PAW files with an added f projector. That projector was set by agreement with VASP, so a repeat in VASP isn't wholly independent. "}, "run_times": ["melt and quench of 2 cells with the learned potential PET-MAD, 64 runs (163 atoms): 2,043 to 5,479 s each on 4 vCPUs (AMD EPYC, Intel Xeon).", "r²SCAN relaxation in our DFT code, 127 runs (163 atoms): 131 to 1,026 s each on 16 vCPUs (AMD EPYC, Intel Xeon).", "HSE06 single point in our DFT code, 4 runs (163 atoms): 568 to 912 s each on 16 vCPUs (AMD EPYC, Intel Xeon)."]}